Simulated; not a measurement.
{"formula": "NH4BePO4", "space_group": "Pna2_1", "property": "relaxed structure and formation energy", "method": {"name": "r²SCAN", "program": "dft", "known_error": "On oxides and halides in our tests, it missed measured formation enthalpies by 0.07 eV per atom and volumes by 1% on average. Its competing phases and elements may have used one too. Put on one zero, their energies agreed within 0.13 meV per atom in nine of ten, but about one magnetic run in fifty ended in another state."}, "notes": ["A learned potential took the relaxation's first steps, and DFT finished it. No distortion of lower symmetry was looked for, except any that an order of spins or orbitals brings, so the crystal may be unstable against one.", "The hull is built from a list of measured and predicted phases of these elements, in the same method. Most of those were relaxed by a learned potential and then loosely by DFT, which in a few left the potential's cell as it was.", "The formation energy leaves out zero-point energy, which matters with so much hydrogen, and in our tests those of compounds rich in N–H bonds lay 0.06 to 0.19 eV per atom below their measured enthalpies.", "A label such as H1 counts that element's sites, in the structure's order.", "Our list of phases has no other structure of this formula, so none was compared.", "The gap in r²SCAN is typically 20 to 30% too narrow, by our tests."], "values": {"formation_energy_eV_per_atom": -1.674, "energy_above_hull_meV_per_atom": 0, "cohesive_energy_eV_per_atom": 4.65, "band_gap_eV": 5.9, "gap_is_direct": true, "least_direct_gap_eV": 5.9, "density_g_per_cm3": 2.19, "volume_Å3_per_atom": 8.4, "magnetic_order": "none", "dimensions_of_bonding": 3, "is_polar": true, "nearest_neighbours_Å": {"N–H": 1.02, "P–O": 1.52, "Be–O": 1.61}, "neighbours": {"N": "4 H (2 at 1.02 and 2 at 1.04 Å)", "H1 and H2": "1 N at 1.02 Å, facing 1 O at 2.06 to 2.10 Å (N–H···O 148 to 150°)", "H3 and H4": "1 N at 1.04 Å, facing 1 O at 1.79 to 1.81 Å (N–H···O 170°)", "Be": "4 O (1 at 1.61, 1 at 1.62 and 2 at 1.63 Å) [BeO₄ tetrahedron]", "P": "4 O (1 at 1.52, 1 at 1.53 and 2 at 1.54 Å)", "O1, O2, O3 and O4": "1 P at 1.52 to 1.54 Å and 1 Be at 1.61 to 1.63 Å"}, "lowest_mixture_of_other_formulas": [{"formula": "(NH4)4P2O7", "space_group": "C2/c", "share_of_atoms": 0.659, "formation_energy_eV_per_atom": -1.06, "structure_is_from": "the Materials Project"}, {"formula": "Be3(PO4)2", "space_group": "C2/c", "share_of_atoms": 0.295, "formation_energy_eV_per_atom": -2.707, "structure_is_by_analogy": true}, {"formula": "BeO", "space_group": "P6_3mc", "share_of_atoms": 0.045, "formation_energy_eV_per_atom": -2.978, "structure_is_from": "the Materials Project"}], "energy_above_that_mixture_meV_per_atom": -41}, "structure": {"cell": {"a": 8.721, "b": 8.588, "c": 4.936}, "sites": [["N", "4a", 0.0039, 0.1946, 0], ["H", "4a", 0.0068, 0.2938, 0.1146], ["H", "4a", 0.01, 0.2251, 0.8001], ["H", "4a", 0.0976, 0.8627, 0.5436], ["H", "4a", 0.0993, 0.1295, 0.0539], ["Be", "4a", 0.1748, 0.4072, 0.4858], ["P", "4a", 0.1841, 0.5855, 0.9862], ["O", "4a", 0.0104, 0.6076, 0.9929], ["O", "4a", 0.2328, 0.455, 0.1833], ["O", "4a", 0.2357, 0.5383, 0.6986], ["O", "4a", 0.2385, 0.2373, 0.5673]], "relaxed_in": "r²SCAN", "before_relaxation": {"source": "a calculated one from the Materials Project", "space_group": "Pna2_1", "cell": {"a": 8.71, "b": 8.587, "c": 4.927}, "sites": [["N", "4a", 0.0045, 0.1913, 0], ["H", "4a", 0.0074, 0.2906, 0.1153], ["H", "4a", 0.0123, 0.2218, 0.7996], ["H", "4a", 0.098, 0.8652, 0.5424], ["H", "4a", 0.0998, 0.1256, 0.0557], ["Be", "4a", 0.1735, 0.4061, 0.482], ["P", "4a", 0.1847, 0.5849, 0.9825], ["O", "4a", 0.0114, 0.6076, 0.9889], ["O", "4a", 0.2328, 0.4545, 0.1795], ["O", "4a", 0.2359, 0.5369, 0.6953], ["O", "4a", 0.2367, 0.2358, 0.5622]]}}, "notes_on_the_results": {"notes": ["Through its 4 O, Be shares corners with 4 P. Through its 4 O, P shares corners with 4 Be. That count leaves out N.", "The formation energy is relative to N₂ molecules, H₂ molecules, hcp Be, black P (measured enthalpies usually start from red P or else from white P, which lies higher) and O₂ molecules.", "The relaxed crystal is itself among the listed phases, one from the Materials Project, and the Materials Project or the COD lists a sample in its space group.", "No moments survive from a start with parallel spins.", "The band gap is direct, at Γ."]}, "run_times": {"relaxation_and_ground_state": ["The learned potential PET-MAD, first guess at the structure, which DFT may not use (44 atoms): 20 s on 4 vCPUs (AMD EPYC).", "r²SCAN single point (44 atoms, 24 k-points, spin-polarised): 13 s on 16 vCPUs (AMD EPYC).", "r²SCAN relaxation, 2 runs (44 atoms): 17 s (24 k-points, 7 steps) and 21 s (108 k-points, 2 steps) on 16 vCPUs (AMD EPYC).", "r²SCAN single point with band energies (44 atoms, 24 k-points, bands at 55 k-points): 17 s on 16 vCPUs (AMD EPYC).", "r²SCAN single point with band energies (44 atoms, 24 k-points, bands at 4 k-points): 16 s on 4 vCPUs (AMD EPYC).", "Together these used 21 vCPU-minutes."]}}